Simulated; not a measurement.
{"step": "Si–Si + HCl → Si–Cl + H–Si", "site": "a vacancy of O", "place": "6.0 Å into the amorphous SiO₂ from interface 1, monoclinic HfO₂(001) under amorphous SiO₂", "stack": "monoclinic HfO₂(001) on amorphous SiO₂", "series": ["the reactions of one O vacancy (at O257, a vacancy of O) in a stack of monoclinic HfO₂(001) on amorphous SiO₂, by the reagent", "the step Si–Si + HCl → Si–Cl + H–Si, at the O vacancy of amorphous SiO₂ in a stack of monoclinic HfO₂(001) on amorphous SiO₂, by its depth at interface 1, monoclinic HfO₂(001) under amorphous SiO₂"], "model": "The clean cell has 267 atoms and is 11.5 × 11.6 Å in the plane. It repeats 13 Å of monoclinic HfO₂ and 14 Å of amorphous SiO₂, with no vacuum. The periodic stack has 13 Å of monoclinic HfO₂(001), at its own lattice, and 14 Å of amorphous SiO₂, with two abrupt interfaces and no hydrogen. The glass was melted and quenched between the crystal's faces, with springs to keep the crystal whole, on the learned potential NEP89, and then annealed on the learned potential PET-MAD, while a restraint kept the layers from polarising along the normal. This one was chosen from 8 that r²SCAN relaxed, by their energies, gaps, built-in fields and odd coordinations. r²SCAN aged it by keeping whichever of 377 local disturbances lowered it, and relaxed its atoms and its period. It is one model of many possible local structures.", "method": "Plane-wave PAW DFT in our DFT code, with waves that fade out about a cutoff of 510 eV and end at 561, the one k-point (¼, ¼, ¼) and 0.01 eV of Gaussian smearing. A model of springs sketched routes for this step, with its possible partners and the sides from which they meet. A learned potential followed those, and proposed 3 routes. The meta-GGA r²SCAN took a single point at each one's top, and relaxed the ends of the lowest 2, with all atoms free in a fixed lattice. It ran a climbing-image nudged elastic band of five inner images on 1 of them. The screened hybrid HSE06 then relaxed that route's ends and band again. The values in the double range-separated hybrid HISS are single points on HSE06's structures. The values in r²SCAN+rVV10 and the GGA RPBE are single points on r²SCAN's structures. The periodic images of each stage's fitted dipole are removed by this study's own model of layered dielectrics. Every functional's start, top and end were solved with a search for lower electronic states. This is one step at one site of one model, and another mechanism can be lower. The energies have no vibrations, tunnelling or temperature.", "known_errors": "Against 10 measured activation energies of H₂'s reaction with dangling bonds and of the H's loss, with zero-point terms, HSE06 was 0.35 eV off on average (16% of their size). That missed our marks, but beat predicting no change between like cases. The others' mean misses were: HISS 0.36 eV (17%), r²SCAN 0.39 eV (18%). At the Si and Ge of a channel, its barriers counted from H₂ in the gas were on average 0.33 eV too low (21%), and its energies to free an H atom 0.48 eV too high (18%). Some of the measured barriers count from H₂ dissolved in the oxide, which could move that first error by 0.1 eV (6%) either way. Those are all in Si, SiGe, SiC or SiO₂, and no other material's, passivant's or step's energy was checked. In 162 cases drawn at random, a wider search from another seed found a top over 0.1 eV lower in r²SCAN for 11, by up to 1.05 eV (65% of its barrier). In 124 cases, VASP's r²SCAN barrier on the same structures differed by 0.01 eV on average (0.9%). A site alone was relaxed once from the clean stack's structure, with no search for lower forms. ", "notes": ["In r²SCAN another route's start, with the reactants placed otherwise, lies 0.07 eV under this one's, so the barrier from there is that much higher."], "conventions": "The reaction energy is the end's less the start's. Each is this route's own local minimum, with the reactants or the products side by side, and their lowest form can lie well under it. Atoms keep their numbers in the clean stack, but for added ones and the site's own H, which follow those, and z runs across the layers. Each near atom is given in one periodic image, so a bond may cross the cell's edge. An IAO charge is an atom's charge in our DFT code's intrinsic atomic orbitals.", "bonds_in_HSE06": {"broken": ["Si165–Si176", "Cl268–H269"], "formed": ["Hf2–O230", "Si165–H269", "Si176–Cl268"]}, "barrier_eV": {"HSE06": 1.35, "HISS": 1.43, "r²SCAN": 1.18, "r²SCAN+rVV10": 1.16, "RPBE": 1.25}, "reverse_barrier_eV": {"HSE06": 1.95, "HISS": 2.15, "r²SCAN": 1.92, "r²SCAN+rVV10": 1.93, "RPBE": 1.79}, "reaction_energy_eV": {"HSE06": -0.6, "HISS": -0.72, "r²SCAN": -0.73, "r²SCAN+rVV10": -0.77, "RPBE": -0.54}, "eV over the neutral site alone and HCl in the gas": {"start": {"HSE06": 0.49, "HISS": 0.42, "r²SCAN": 0.23, "r²SCAN+rVV10": -0.05, "RPBE": 1.01}, "top": {"HSE06": 1.84, "HISS": 1.85, "r²SCAN": 1.41, "r²SCAN+rVV10": 1.11, "RPBE": 2.26}, "end": {"HSE06": -0.11, "HISS": -0.3, "r²SCAN": -0.5, "r²SCAN+rVV10": -0.82, "RPBE": 0.46}}, "agreement_of_the_functionals": {"spread_of_the_barrier": "0.27 eV, or 20% of HSE06's barrier", "all_give_the_reaction_energy_one_sign": true}, "paths": {"HSE06": {"distance_along_it_angstrom": [0.0, 1.09, 2.48, 3.61, 4.74, 5.97, 7.15], "uncorrected_energy_eV": [0.0, 0.17, 0.52, 1.35, 0.52, -0.44, -0.6], "lengths_angstrom": {"Hf2–O230": [3.15, 3.1, 3.04, 2.99, 2.93, 2.8, 2.81], "Si165–Si176": [2.33, 2.35, 2.42, 2.66, 2.91, 3.15, 3.35], "Si165–H269": [3.82, 3.31, 2.52, 1.82, 1.48, 1.45, 1.46], "Si176–Cl268": [4.15, 3.93, 3.45, 3.06, 2.4, 2.07, 2.05], "Cl268–H269": [1.29, 1.28, 1.29, 1.76, 2.27, 2.54, 2.75]}}, "r²SCAN": {"distance_along_it_angstrom": [0.0, 1.24, 2.42, 3.57, 4.66, 6.05, 7.19], "uncorrected_energy_eV": [0.0, 0.2, 0.46, 1.18, 0.41, -0.59, -0.73], "lengths_angstrom": {"Hf2–O230": [3.09, 3.05, 2.99, 2.94, 2.88, 2.76, 2.78], "Si165–Si176": [2.34, 2.36, 2.42, 2.66, 2.92, 3.19, 3.38], "Si165–H269": [3.82, 3.21, 2.55, 1.84, 1.49, 1.45, 1.46], "Si176–Cl268": [4.12, 3.88, 3.47, 3.06, 2.45, 2.08, 2.06], "Cl268–H269": [1.3, 1.28, 1.29, 1.76, 2.29, 2.57, 2.78]}}}, "hydrogen's_vibrations_in_r²SCAN": {"moving_atoms_with_all_others_held": ["H269"], "harmonic_modes_per_cm": {"start": [407, 609, 2623], "top": ["572i", 869, 1554], "end": [839, 947, 2337]}, "zero_point_energy_to_add_eV": {"barrier": {"H": -0.075, "D": -0.053}, "reverse_barrier": {"H": -0.105, "D": -0.075}, "reaction_energy": {"H": 0.03, "D": 0.021}}}, "rates": {"about": "Estimates as (kT/h) exp(−barrier/kT), with any zero-point term above, and with no entropy or tunnelling. They are for atoms that already lie as at that end, so the supply of a reactant isn't in them. A barrier under 0.15 eV has none, nor has a path with no top between its ends, or an end that is held or that lies over a dip. The isotope ratio is from the harmonic partition functions of the modes above. An error of 0.1 eV is a factor of 18 at 125 °C, and of 6 at 400 °C.", "forward at 125 °C": {"log10_per_second": {"HSE06": -3.2, "HISS": -4.2, "r²SCAN": -1.1, "r²SCAN+rVV10": -0.8, "RPBE": -2.0}, "spread_in_decades": 3.4, "rate_over_that_with_D_for_every_moving_H": 2.3}, "forward at 400 °C": {"log10_per_second": {"HSE06": 3.6, "HISS": 3.0, "r²SCAN": 4.9, "r²SCAN+rVV10": 5.0, "RPBE": 4.3}, "spread_in_decades": 2.0, "rate_over_that_with_D_for_every_moving_H": 1.8}, "reverse at 125 °C": {"log10_per_second": {"HSE06": -10.4, "HISS": -13.0, "r²SCAN": -10.1, "r²SCAN+rVV10": -10.2, "RPBE": -8.4}, "spread_in_decades": 4.6, "rate_over_that_with_D_for_every_moving_H": 2.6}, "reverse at 400 °C": {"log10_per_second": {"HSE06": -0.7, "HISS": -2.2, "r²SCAN": -0.4, "r²SCAN+rVV10": -0.5, "RPBE": 0.5}, "spread_in_decades": 2.7, "rate_over_that_with_D_for_every_moving_H": 1.9}}, "electrons_in_HSE06": {"gap of monoclinic HfO₂, eV": 5.68, "start": {"iao_charges": {"Cl268": -0.23, "H269": 0.23, "Si176": 1.37, "Si165": 1.41}, "localised orbitals over the valence edge of monoclinic HfO₂": [{"eV": -0.13, "spin": "both", "filling": 1.0, "largest_shares": {"Cl268": 0.61}}, {"eV": 0.45, "spin": "both", "filling": 1.0, "largest_shares": {"Si176": 0.24, "Si165": 0.23, "O221": 0.1, "O201": 0.09}}]}, "top": {"iao_charges": {"Cl268": -0.52, "H269": -0.01, "Si176": 1.58, "Si165": 1.61}, "localised orbitals over the valence edge of monoclinic HfO₂": [{"eV": 0.88, "spin": "both", "filling": 1.0, "largest_shares": {"Cl268": 0.83}}, {"eV": 1.14, "spin": "both", "filling": 1.0, "largest_shares": {"Cl268": 0.56, "H269": 0.14}}]}, "end": {"iao_charges": {"Cl268": -0.3, "H269": -0.2, "Si176": 1.66, "Si165": 1.58}, "localised orbitals over the valence edge of monoclinic HfO₂": [{"eV": -0.6, "spin": "both", "filling": 1.0, "largest_shares": {"Cl268": 0.31, "O210": 0.05}}, {"eV": -0.31, "spin": "both", "filling": 1.0, "largest_shares": {"Cl268": 0.21, "H269": 0.07, "O245": 0.05, "O265": 0.04}}]}}, "ends_in_HSE06": {"start": [{"atom": "Cl268", "bonds_angstrom": {"H269": 1.293}}, {"atom": "H269", "bonds_angstrom": {"Cl268": 1.293}}, {"atom": "Si176", "bonds_angstrom": {"O201": 1.627, "O222": 1.631, "O210": 1.631, "Si165": 2.331}, "bond_angles_degrees": [95.3, 105.0, 106.4, 111.0, 114.0, 124.6]}, {"atom": "Si165", "bonds_angstrom": {"O246": 1.614, "O231": 1.629, "O221": 1.646, "Si176": 2.331}, "bond_angles_degrees": [92.4, 108.8, 110.4, 110.5, 112.1, 121.3]}], "end": [{"atom": "Cl268", "bonds_angstrom": {"Si176": 2.052}}, {"atom": "H269", "bonds_angstrom": {"Si165": 1.458}}, {"atom": "Si176", "bonds_angstrom": {"O201": 1.587, "O210": 1.589, "O222": 1.63, "Cl268": 2.052}, "bond_angles_degrees": [100.7, 106.9, 108.1, 112.5, 113.7, 113.8]}, {"atom": "Si165", "bonds_angstrom": {"H269": 1.458, "O246": 1.617, "O221": 1.629, "O231": 1.634}, "bond_angles_degrees": [105.1, 108.6, 109.5, 109.6, 110.4, 113.5]}]}, "near_atoms_in_HSE06_angstrom": {"start": {"H269": [2.02, -1.11, 0.22], "Si176": [0.44, 1.21, 0.94], "Cl268": [2.34, -2.33, -0.06], "Si165": [-1.11, 0.85, -0.77], "O231": [-0.58, -0.3, -1.78], "O210": [1.67, 0.21, 1.3], "O222": [-0.32, 1.54, 2.35], "O246": [-2.68, 0.64, -0.45], "O201": [1.13, 2.51, 0.25], "O221": [-0.89, 2.36, -1.38], "Si186": [-0.89, -1.74, -2.44], "O198": [-0.39, -1.05, 2.99], "O192": [-2.11, -2.41, -1.64], "Si167": [0.59, 3.04, -1.2], "Si156": [-0.59, 0.46, 3.53], "O218": [0.43, -2.67, -2.55], "Si154": [2.71, -0.14, 2.52], "O199": [1.38, 2.54, -2.49], "O225": [-1.53, -3.46, 0.65], "Si168": [0.68, -2.2, 3.38], "O236": [2.16, -1.54, 3.19], "Si175": [-4.18, 1.13, -0.11], "O224": [0.32, -3.49, 2.51], "O147": [4.16, -0.3, 1.86], "O140": [4.64, -0.45, -0.79], "O250": [-4.89, 0.07, 0.87], "O261": [1.78, -4.64, -1.41], "O254": [-4.13, 2.56, 0.62], "Si151": [1.41, -3.95, -2.81], "Si185": [5.2, -0.78, 0.72], "O194": [-3.25, 2.16, -3.96], "O206": [5.56, -2.31, 1.05], "O230": [2.62, 0.85, 6.19], "Hf2": [2.24, -0.72, 8.89]}, "top, those over 0.1 Å from the start": {"H269": [0.0, 0.0, 0.0], "Si176": [0.59, 1.28, 0.96], "Cl268": [0.69, -1.61, -0.02], "Si165": [-1.18, 0.95, -1.0], "O231": [-0.74, -0.07, -2.15], "O210": [1.88, 0.56, 1.49], "O222": [-0.46, 1.47, 2.18], "O201": [1.09, 2.61, 0.21], "O221": [-0.9, 2.51, -1.36], "O192": [-2.0, -2.32, -1.52], "Si167": [0.6, 3.17, -1.24], "O218": [0.47, -2.54, -2.77], "Si154": [2.81, -0.13, 2.61], "O225": [-1.65, -3.51, 0.75], "O147": [4.24, -0.35, 1.93], "O250": [-4.85, -0.01, 0.82], "O261": [1.72, -4.42, -1.35], "O254": [-4.23, 2.53, 0.61], "O230": [2.54, 0.82, 6.34]}, "end, those over 0.1 Å from the start": {"H269": [-1.41, 0.72, 0.2], "Si176": [0.91, 0.99, 0.94], "Cl268": [0.81, -0.89, 0.12], "Si165": [-1.68, 1.07, -1.18], "O231": [-0.92, 0.0, -2.16], "O210": [2.31, 0.91, 1.69], "O222": [-0.23, 1.27, 2.07], "O246": [-3.3, 1.03, -1.32], "O201": [0.99, 2.15, -0.14], "O221": [-1.13, 2.58, -1.48], "Si186": [-0.98, -1.58, -2.47], "O198": [-0.41, -1.16, 3.04], "O192": [-2.06, -2.23, -1.47], "Si167": [0.42, 3.04, -1.37], "Si156": [-0.5, 0.41, 3.42], "O218": [0.41, -2.45, -2.53], "Si154": [3.02, -0.09, 2.73], "O199": [1.07, 2.73, -2.8], "O236": [2.19, -1.47, 3.09], "Si175": [-4.55, 1.25, -0.32], "O147": [4.41, -0.44, 2.01], "O140": [4.39, -0.61, -0.77], "O250": [-4.87, -0.07, 0.56], "O261": [1.61, -4.48, -1.31], "O254": [-4.23, 2.48, 0.66], "Si151": [1.3, -3.81, -2.75], "Si185": [5.19, -0.88, 0.65], "O194": [-3.17, 2.23, -3.95], "O206": [5.52, -2.42, 0.94], "O230": [2.56, 0.78, 6.49]}}, "run_times": ["r²SCAN relaxation in our DFT code (267 atoms): 128 s on 16 vCPUs (AMD EPYC).", "r²SCAN single point with a search for lower states in our DFT code, 5 runs (266 to 268 atoms): 174 to 415 s each on 32 vCPUs (AMD EPYC, Intel Xeon).", "sketches of the reaction's routes from a model of springs: 6 s on 2 vCPUs (Intel Xeon).", "searches for saddles and their ends with a learned potential, and not DFT (268 atoms): 96 s on one shared H100.", "r²SCAN single point in our DFT code, 3 runs (268 atoms): 75 to 178 s each on 16 vCPUs (AMD EPYC, Intel Xeon).", "r²SCAN relaxation of a reaction's end in our DFT code, 5 runs (266 to 268 atoms): 260 to 723 s each on 16 vCPUs (AMD EPYC 9755, Intel Xeon).", "r²SCAN elastic band in our DFT code (268 atoms): 888 s on 32 vCPUs (AMD EPYC).", "HSE06 relaxation in our DFT code (267 atoms): 445 s on 32 vCPUs (AMD EPYC).", "HSE06 single point with a search for lower states in our DFT code (267 atoms): 61 s on one H200.", "HSE06 relaxation of a reaction's end in our DFT code, 2 runs (268 atoms): 580 to 721 s each on 32 vCPUs (Intel Xeon).", "HSE06 elastic band in our DFT code (268 atoms): 162 s on one H100.", "HSE06 single point with a search for lower states in our DFT code, 4 runs (266 to 268 atoms): 64 to 67 s each on one H100.", "HSE06 relaxation of a reaction's end in our DFT code (266 atoms): 21 s on one H100.", "HISS single point with a search for lower states in our DFT code, 4 runs (266 to 268 atoms): 81 to 85 s each on one H100.", "HISS single point with a search for lower states in our DFT code (267 atoms): 89 s on one H200.", "RPBE single point with a search for lower states in our DFT code, 5 runs (266 to 268 atoms): 93 to 225 s each on 32 vCPUs (AMD EPYC, AMD EPYC 9755, Intel Xeon).", "r²SCAN+rVV10 single point with a search for lower states in our DFT code, 5 runs (266 to 268 atoms): 132 to 408 s each on 32 vCPUs (AMD EPYC, AMD EPYC 9755, Intel Xeon).", "r²SCAN displacements of hydrogen in our DFT code, 3 runs (268 atoms): 556 to 898 s each on 16 vCPUs (AMD EPYC 9755)."]}